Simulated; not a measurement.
{"formula": "Sr4Al5Ge6", "space_group": "Cmc2_1", "property": "relaxed structure and formation energy", "method": {"name": "r²SCAN", "program": "dft", "known_error": "On alloys and other crystals with few anions or none in our tests, it missed measured formation enthalpies by 0.05 eV per atom and volumes by 1.5% on average. Its competing phases and elements may have used any of our builds. Put on one zero, their energies agreed within 0.13 meV per atom in nine of ten, but about one magnetic run in fifty ended in another state."}, "notes": ["A learned potential took the relaxation's first steps, and DFT finished it. No distortion of lower symmetry was looked for, except any that an order of spins or orbitals brings, so the crystal may be unstable against one.", "The hull is built from a list of measured and predicted phases of these elements, in the same method. Most of those were relaxed by a learned potential and then loosely by DFT, which in a few left the potential's cell as it was.", "The states at the Fermi level are averaged over about 0.1 eV.", "A label such as Sr1 counts that element's sites, in the structure's order.", "The formation energy is relative to fcc Sr (ferromagnetic in r²SCAN, unlike the real metal; the moments lower that metal by about 8 meV per Sr atom), fcc Al and diamond Ge.", "Our list of phases has no other structure of this formula, so none was compared."], "values": {"formation_energy_eV_per_atom": -0.455, "energy_above_hull_meV_per_atom": 79, "cohesive_energy_eV_per_atom": 3.68, "band_gap_eV": 0.0, "states_at_fermi_level_per_eV_per_atom": 0.26, "unenhanced_sommerfeld_coefficient_mJ_per_K2_per_mol_of_atoms": 0.6, "density_g_per_cm3": 4.28, "volume_Å3_per_atom": 23.8, "magnetic_order": "none", "dimensions_of_bonding": 3, "is_polar": true, "nearest_neighbours_Å": {"Al–Ge": 2.51, "Ge–Ge": 2.59, "Sr–Ge": 3.11}, "neighbours": {"Sr1": "7 Ge at 3.21 to 3.39 Å, 3 Al (1 at 3.41 and 2 at 3.49 Å) and 1 Sr at 3.74 Å", "Sr2": "7 Ge (4 at 3.17, 2 at 3.25 and 1 at 3.66 Å) and 5 Al (2 at 3.21, 1 at 3.23 and 2 at 3.31 Å) [1 more Ge at 3.81 Å]", "Sr3": "6 Ge at 3.16 to 3.25 Å and 7 Al at 3.61 to 3.76 Å", "Sr4": "6 Ge (1 at 3.11, 1 at 3.15 and 4 at 3.22 Å), 5 Al (1 at 3.62, 2 at 3.75 and 2 at 3.78 Å) and 1 Sr at 3.74 Å", "Al1": "4 Ge (1 at 2.51, 1 at 2.53 and 2 at 2.66 Å), 5 Al (1 at 2.93, 2 at 3.12 and 2 at 3.17 Å) and 2 Sr at 3.23 and 3.41 Å", "Al2": "4 Ge (1 at 2.57, 1 at 2.62 and 2 at 2.78 Å) and 2 Al at 2.77 and 2.93 Å", "Al3": "4 Ge (3 at 2.61 and 1 at 2.66 Å), 2 Al at 3.12 Å and 3 Sr (2 at 3.31 and 1 at 3.61 Å)", "Al4": "4 Ge (2 at 2.63, 1 at 2.67 and 1 at 2.70 Å), 2 Al at 3.17 Å and 5 Sr (2 at 3.49, 1 at 3.62 and 2 at 3.71 Å)", "Al5": "4 Ge (2 at 2.61, 1 at 2.83 and 1 at 3.00 Å), 1 Al at 2.77 Å and 4 Sr (2 at 3.21 and 2 at 3.62 Å)", "Ge1": "4 Al (2 at 2.61 and 2 at 2.78 Å) and 4 Sr at 3.11 to 3.66 Å", "Ge2 and Ge3": "4 Al at 2.51 to 2.63 Å and 3 Sr at 3.15 to 3.22 Å [more Sr from 3.81 Å]", "Ge4": "5 Al (3 at 2.66, 1 at 2.67 and 1 at 3.00 Å) and 4 Sr (2 at 3.25 and 2 at 3.29 Å)", "Ge5": "1 Ge at 2.59 Å, 1 Al at 2.61 Å (Ge–Ge–Al 115°) and 6 Sr (2 at 3.17, 2 at 3.21 and 2 at 3.22 Å)", "Ge6": "1 Ge at 2.59 Å, 2 Al at 2.70 and 2.83 Å and 6 Sr (2 at 3.17, 2 at 3.25 and 2 at 3.39 Å)"}, "lowest_mixture_of_other_formulas": [{"formula": "SrAl2Ge2", "space_group": "P-3m1", "share_of_atoms": 0.5, "formation_energy_eV_per_atom": -0.489, "structure_is_from": "the Materials Project"}, {"formula": "Sr3Al2Ge4", "space_group": "C2/m", "share_of_atoms": 0.3, "formation_energy_eV_per_atom": -0.593, "structure_is_from": "the Materials Project"}, {"formula": "SrAlGe", "space_group": "P-6m2", "share_of_atoms": 0.2, "formation_energy_eV_per_atom": -0.557, "structure_is_from": "the Materials Project"}], "energy_above_that_mixture_meV_per_atom": 79}, "structure": {"cell": {"a": 4.453, "b": 19.733, "c": 16.253}, "sites": [["Sr", "4a", 0, 0.0073, 0], ["Sr", "4a", 0, 0.0233, 0.2623], ["Sr", "4a", 0, 0.1744, 0.8111], ["Sr", "4a", 0, 0.1769, 0.4449], ["Al", "4a", 0, 0.144, 0.1282], ["Al", "4a", 0, 0.2923, 0.1292], ["Al", "4a", 0, 0.3528, 0.7624], ["Al", "4a", 0, 0.3565, 0.4894], ["Al", "4a", 0, 0.4252, 0.184], ["Ge", "4a", 0, 0.1234, 0.6246], ["Ge", "4a", 0, 0.2139, 0.9993], ["Ge", "4a", 0, 0.2161, 0.2571], ["Ge", "4a", 0, 0.4298, 0.6279], ["Ge", "4a", 0, 0.4323, 0.8905], ["Ge", "4a", 0, 0.4395, 0.357]], "relaxed_in": "r²SCAN", "before_relaxation": {"source": "a calculated one from the Alexandria database", "space_group": "Cmc2_1", "cell": {"a": 4.438, "b": 19.966, "c": 16.4}, "sites": [["Sr", "4a", 0, 0.0083, 0], ["Sr", "4a", 0, 0.0247, 0.2617], ["Sr", "4a", 0, 0.1732, 0.8107], ["Sr", "4a", 0, 0.1775, 0.4442], ["Al", "4a", 0, 0.146, 0.128], ["Al", "4a", 0, 0.2935, 0.128], ["Al", "4a", 0, 0.3518, 0.7643], ["Al", "4a", 0, 0.3565, 0.4877], ["Al", "4a", 0, 0.4266, 0.184], ["Ge", "4a", 0, 0.1229, 0.6226], ["Ge", "4a", 0, 0.2149, 0.9979], ["Ge", "4a", 0, 0.2182, 0.2574], ["Ge", "4a", 0, 0.4296, 0.6279], ["Ge", "4a", 0, 0.4317, 0.8919], ["Ge", "4a", 0, 0.4401, 0.3568]]}}, "notes_on_the_results": {"notes": ["No moments survive from a start with parallel spins."]}, "run_times": {"relaxation_and_ground_state": ["The learned potential PET-MAD, first guess at the structure, which DFT may not use (30 atoms): 20 s on 4 vCPUs (AMD EPYC).", "r²SCAN single point, 4 runs (30 atoms): from 29 s (81 k-points, light settings) to 77 s (81 k-points, spin-polarised, light settings) on 16 vCPUs (Intel Xeon), summing to 3.5 min.", "r²SCAN relaxation, 2 runs (30 atoms): 63 s (80 k-points, 7 steps) and 3.6 min (160 k-points, 6 steps) on 16 vCPUs (Intel Xeon).", "r²SCAN single point with band energies (30 atoms, 80 k-points, bands at 90 k-points): 1.9 min on 16 vCPUs (Intel Xeon).", "Together these used 2.7 vCPU-hours."]}}